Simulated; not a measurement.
{"formula": "AgCu2PSe4", "space_group": "I-42m", "property": "Raman spectrum", "method": {"name": "harmonic modes at Γ, from force constants, Born charges and Raman tensors by perturbation theory in r²SCAN, with Placzek's formula for a powder's areas at 532 nm and 300 K, off resonance", "program": "The DFT code, with our own scripts for the modes, their symmetries and their areas", "known_error": "In our tests on 40 insulators, half of 110 measured Raman lines were met within 1.4%, and nine in ten within 7%."}, "notes": ["Strongest means of largest area. Widths aren't calculated, and a narrow line may stand taller.", "Only a few kinds of bond are examined in naming a mode's motion, so it may also stretch others.", "The remaining notes are on the crystal's structure and ground state.", "r²SCAN puts Cu's and Ag's filled d levels too high, so such a compound's gap is typically 0.6 to 1.1 eV too narrow, and can close."], "caution": "Some of these results are doubtful; see the notes after them.", "values": {"lines_allowed_by_symmetry": 14, "strongest_line_cm-1": null, "strongest_line_percent_of_area": null, "strongest_line_efficiency_1e-9_per_cm_per_sr": null, "total_efficiency_1e-9_per_cm_per_sr": null, "lines": [{"frequency_cm-1": 21, "symmetry": "E", "area_percent_of_strongest": null, "kinetic_energy_and_motion": "Ag 40%, Se 35%, Cu 25%"}, {"frequency_cm-1": 63, "symmetry": "B1", "area_percent_of_strongest": null, "kinetic_energy_and_motion": "Cu 79%, Se 21%"}, {"frequency_cm-1": 66, "symmetry": "B2", "area_percent_of_strongest": null, "kinetic_energy_and_motion": "Ag 72%"}, {"frequency_cm-1": 97, "symmetry": "E", "area_percent_of_strongest": null, "kinetic_energy_and_motion": "Cu 57%, Se 35%"}, {"frequency_cm-1": 130, "symmetry": "E", "area_percent_of_strongest": null, "kinetic_energy_and_motion": "Se 38%, Ag 37%, Cu 23%"}, {"frequency_cm-1": 142, "symmetry": "B2", "area_percent_of_strongest": null, "kinetic_energy_and_motion": "Cu 70%, Se 29%; stretches Cu–Se"}, {"frequency_cm-1": 164, "symmetry": "A1", "area_percent_of_strongest": null, "kinetic_energy_and_motion": "Se 100%"}, {"frequency_cm-1": 173, "symmetry": "E", "area_percent_of_strongest": null, "kinetic_energy_and_motion": "Se 57%, Cu 37%; stretches Cu–Se"}, {"frequency_cm-1": 173, "symmetry": "B2", "area_percent_of_strongest": null, "kinetic_energy_and_motion": "Se 88%"}, {"frequency_cm-1": 194, "symmetry": "E", "area_percent_of_strongest": null, "kinetic_energy_and_motion": "Se 64%, Cu 35%; stretches Cu–Se"}, {"frequency_cm-1": 201, "symmetry": "A1", "area_percent_of_strongest": null, "kinetic_energy_and_motion": "Se 100%"}, {"frequency_cm-1": 203, "symmetry": "B1", "area_percent_of_strongest": null, "kinetic_energy_and_motion": "Se 79%, Cu 21%; stretches Cu–Se"}, {"frequency_cm-1": 353, "symmetry": "E", "area_percent_of_strongest": null, "kinetic_energy_and_motion": "P 83%, Se 16%; stretches P–Se"}, {"frequency_cm-1": 365, "symmetry": "B2", "area_percent_of_strongest": null, "kinetic_energy_and_motion": "P 85%; stretches P–Se"}], "optical_modes_by_where_symmetry_allows_them": {"Raman": "2A1 + 2B1", "Raman and infrared": "4B2 + 6E", "neither Raman nor infrared": "A2"}, "mean_electronic_permittivity": 11.53}, "structure": {"cell": {"a": 5.788, "c": 10.389}, "sites": [["Ag", "2a", 0, 0, 0], ["Cu", "4d", 0, 0.5, 0.25], ["P", "2b", 0, 0, 0.5], ["Se", "8i", 0.2214, 0.2214, 0.3693]], "relaxed_in": "r²SCAN", "starting_structure": "a calculated one from the Alexandria database"}, "ground_state": {"method": "r²SCAN", "program": "dft", "energy_above_hull_meV_per_atom": 0, "magnetic_order": "none"}, "notes_on_the_results": {"notes": ["In r²SCAN the least direct gap is only 0.53 eV, under our limit of 0.7 eV, below which a response of third order depends strongly on the gap, and may not be converged. So the lines' areas are unsettled, and nothing that rests on them counts as a value.", "Its lines under 50 cm⁻¹ aren't counted among the strongest, in the shares or in the efficiencies. They lie close to the laser's own line, and their areas go nearly as the inverse square of an unsure frequency. As calculated, and in percent of the strongest line above 50 cm⁻¹, the area is 7 at 21 cm⁻¹.", "By the unsettled areas, the line of largest area above 50 cm⁻¹, at 201 cm⁻¹ and of symmetry A1, has an efficiency of 128161 × 10⁻⁹ per cm and steradian, and 65% of the area of all the transverse lines above 50 cm⁻¹. Together, they have 196998 × 10⁻⁹ per cm and steradian.", "In the vibration at 201 cm⁻¹, with the largest move of an atom taken as 0.1 Å, the first-order changes of length include +0.10 Å for P–Se (2.26 Å long), −0.04 Å for Cu–Se (2.40 Å long) and −0.04 Å for Ag–Se (2.65 Å long).", "With a least direct gap of only 0.53 eV in r²SCAN, the Raman strengths are rough, and in our test a gap of 1.2 eV gave ZnO the wrong strongest line. They grow fast as a gap narrows, so any error in the gap shows in them, and a laser of 2.33 eV that is near the real gap, or above it, gives other strengths, by resonance.", "Polar modes are given at their transverse frequencies, with only the Raman area that is scattered within about 15 cm⁻¹ of those. Their longitudinal and oblique waves scatter at other frequencies, up to 375 cm⁻¹, and are left out of the lines, the total and the shares.", "A separate calculation of its harmonic spectrum, by frozen waves, found no imaginary mode at its own wavevectors."]}, "run_times": {"this_property": ["r²SCAN DFPT Γ-point phonons, permittivity and Born charges with their ground state (8 atoms, 245 k-points, further k-points of its own for the field's response): 80 s on 16 vCPUs (AMD EPYC).", "r²SCAN DFPT Raman tensors and χ⁽²⁾ with their ground state (8 atoms, 4×4×4 k-mesh, 9×9×9 k-mesh for the density and further k-points of its own for the field's response): 14 min on 16 vCPUs (AMD EPYC).", "Together these used 4.2 vCPU-hours."]}}